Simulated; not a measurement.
{"material": "Two layers of HfS₂, antiparallel, under a vertical pressure of 4 GPa", "series": ["Two layers of HfS₂, antiparallel: the vertical pressure changes"], "method": "Plane-wave PAW DFT in VASP, with static nuclei and a dipole correction, for a free-standing stack. It's relaxed in r²SCAN+rVV10 at 380 eV and 12×12 k-points, and again in each of rev-vdW-DF2, optB86b-vdW and LDA, on that method's own lattice. The lattice is the lone layer's. HSE06-D3(BJ) gives single points on the r²SCAN+rVV10 structures, at 350 eV and 9×9 k-points. Levels are generalised Kohn–Sham ones, on the mesh and the lines of symmetry, or for HSE06 on its mesh and at the main method's edges and valleys. Spin–orbit coupling is left out unless it's named, and starts with spin were tried in r²SCAN+rVV10. Each layer's type of structure is assumed, and it may never have been made in that form. The whole upper layer is shifted along the cell's long diagonal, and at each shift only its mean place in the plane is held. Each stacking keeps its symmetry, which in the hollows is threefold. Barriers and stresses are read from a Fourier series through those energies and slopes. The pressure is a constant force on the outermost atoms, whose work the energies include. Real bilayers switch by moving their walls, so the barrier gives no coercive field. The FFT grids are set by hand, so that compared runs share them, and VASP warns wherever one is under its accurate size.", "definitions": "In the eclipsed stacking the facing anions lie over each other, and the hollow ones are a third and two thirds of the cell's long diagonal from it. A stacking's letters are its planes' sites from the bottom, with capitals for the anions and a space between layers. Two layers are parallel if the sites run the same way from the first plane of each to its second. The binding energy is against the layers alone on the same lattice, per area of one interface, and a spacing is between the facing planes of atoms. The potential's step is the electrostatic potential in the vacuum above less that below, and so is positive where the dipole points up. An electron's vacuum level is that much higher below than above. The polarisation is the dipole per area, which is ε₀ times the step. The moved electrons are those that cross the middle of a gap as the layers are put together.", "known_errors": ["Against measurements, r²SCAN+rVV10's mean absolute error, as a share of their mean, is 16% for the steps of BN's and four dichalcogenides' parallel stacks of 2 to 6 layers (chiefly Wang et al., arXiv:2108.07659, and Cao et al., arXiv:2407.20303; 14 values, mostly too low; 18% in changes between like cases, with 13 of 16 the right way; mark met); 2.8% for a BN bilayer's steps up to 1.7 GPa (arXiv:2609.30491; 5 values, mostly too high; 13% in changes between like cases, with 10 of 10 the right way; mark met); 6% for the splittings at K between the layers of WSe₂ (2 values; 36% in changes between like cases, with 1 of 1 the right way; mark met); 7% for bilayers' shear modes (10 values, mostly too low; 29% in changes between like cases, with 4 of 4 the right way; mark met); 6% for their breathing modes (7 values, mostly too low; 48% in changes between like cases, with 5 of 5 the right way; mark met); 51% for a shear wall's width in WS₂ (Weston et al., arXiv:1911.12664, who don't define it; 1 value, too high; mark missed); 0.3% for hexagonal layers' lattice constants, against their bulk crystals' (11 values, mostly too high; 2.2% in changes between like cases, with 53 of 53 the right way; mark met); 1.6% for the distances between layers' middles, against their bulk crystals' (13 values, mostly too high; 3.4% in changes between like cases, with 67 of 67 the right way; mark met). The marks are our own, and were set beforehand.", "Barriers and binding energies weren't checked against measurements. In an early sample of these bilayers, the bridge's energy differs from the RPA's by 6% (40 cases, and 30% at worst) in r²SCAN+rVV10, and by 77% (40 cases, mostly above, and 124% at worst) in HSE06-D3(BJ). Neither the RPA nor HSE06-D3(BJ) has its own spacings, on which that energy depends steeply.", "The LDA has no long-range dispersion. Its binding energies in an early sample of bilayers differ from r²SCAN+rVV10's by 34% (144 cases, mostly below, and 50% at worst).", "In an early sample, Quantum ESPRESSO differs from VASP by 7% (47 cases, mostly below, and at worst −9.9 against +1.9 mV) in the step, and 11% (56 cases, mostly below, and 18% at worst) in the bridge's energy. Each such percentage is the sum of the differences' sizes over the sum of the values'. A later case can differ by more than the sample's worst.", "A Janus layer's own step differs between the codes through Quantum ESPRESSO's potentials, which were made for PBE. In one MoSSe layer its step is 11% under VASP's with PseudoDojo's and 5% over with SG15's, while harder potentials move VASP's by under 2%.", "Band edges and gaps weren't checked against measurements. These methods' gaps, HSE06's included, are usually under a free layer's quasiparticle gap."], "layers_from_the_bottom": [{"layer": "HfS₂", "structure": "octahedral (T)", "r²SCAN+rVV10": {"own_lattice_constant_A": 3.627, "strain_percent": 0.0, "size_of_its_own_step_V": 0.0}}], "symmetry": "The two hollow stackings are each other's mirror images, with the same energy and opposite dipoles. So only the first is listed, and the bridge and the eclipsed stacking have no vertical dipole.", "lattice_constant_A": {"r²SCAN+rVV10": 3.627, "rev-vdW-DF2": 3.617, "optB86b-vdW": 3.612, "LDA": 3.564}, "stackings": {"first hollow": {"sites": "AbC AcB", "spacing_A": {"r²SCAN+rVV10": 2.724, "rev-vdW-DF2": 2.666, "optB86b-vdW": 2.669, "LDA": 2.574}, "potential's_step_mV": {"r²SCAN+rVV10": 28.4, "rev-vdW-DF2": 42.0, "optB86b-vdW": 42.7, "LDA": 62.4, "HSE06-D3(BJ)": 18.6}, "upward_force_left_on_the_upper_layer_eV_per_A_per_cell": {"HSE06-D3(BJ)": -0.149}, "electrons_moved_up_1e12_per_cm2": {"r²SCAN+rVV10": [-0.68]}, "rise_of_the_mean_potential_at_the_atoms_between_the_layers_mV": {"r²SCAN+rVV10": 16.7, "rev-vdW-DF2": 28.3, "rev-vdW-DF2 with spin–orbit coupling": 28.6, "optB86b-vdW": 29.4, "LDA": 42.3, "HSE06": 8.4}, "shear_mode_of_rigid_layers_per_cm": {"r²SCAN+rVV10": 22.2, "rev-vdW-DF2": 22.3, "optB86b-vdW": 22.2, "LDA": 22.1}, "breathing_mode_of_rigid_layers_per_cm": {"r²SCAN+rVV10": 52.1, "rev-vdW-DF2": 52.3, "optB86b-vdW": 52.1, "LDA": 54.7}, "gap_eV": {"r²SCAN+rVV10": 1.563, "rev-vdW-DF2": 1.118, "rev-vdW-DF2 with spin–orbit coupling": 1.038, "optB86b-vdW": 1.119, "LDA": 0.873, "HSE06": 2.027}, "valence_and_conduction_edges_against_the_vacuum_above_eV": {"r²SCAN+rVV10": [-6.674, -5.111], "rev-vdW-DF2": [-6.458, -5.34], "rev-vdW-DF2 with spin–orbit coupling": [-6.382, -5.344], "optB86b-vdW": [-6.42, -5.301], "LDA": [-6.32, -5.447], "HSE06": [-6.968, -4.94]}, "their_places": {"r²SCAN+rVV10": ["Γ, with 56% and 44% on the layers from the bottom", "M, with 42% and 58% on the layers from the bottom"], "rev-vdW-DF2 with spin–orbit coupling": ["Γ, with 58% and 42% on the layers from the bottom", "M, with 40% and 60% on the layers from the bottom"], "HSE06": ["Γ, with 53% and 47% on the layers from the bottom", "M, with 50% and 50% on the layers from the bottom"]}}, "bridge": {"sites": "midway between the hollows", "energy_over_the_first_hollow_meV_per_cell": {"r²SCAN+rVV10": 33.4, "LDA": 31.29, "HSE06-D3(BJ)": 40.78}, "spacing_A": {"r²SCAN+rVV10": 2.798, "LDA": 2.646}, "upward_force_left_on_the_upper_layer_eV_per_A_per_cell": {"HSE06-D3(BJ)": -0.142}}, "eclipsed": {"sites": "AbC CbA", "energy_over_the_first_hollow_meV_per_cell": {"r²SCAN+rVV10": 189.79, "rev-vdW-DF2": 183.23, "optB86b-vdW": 183.09, "LDA": 165.6, "HSE06-D3(BJ)": 223.0}, "spacing_A": {"r²SCAN+rVV10": 3.163, "rev-vdW-DF2": 3.099, "optB86b-vdW": 3.1, "LDA": 2.997}, "upward_force_left_on_the_upper_layer_eV_per_A_per_cell": {"HSE06-D3(BJ)": -0.129}}}, "sliding_between_the_hollows": {"change_in_the_step_from_the_first_to_the_second_mV": {"r²SCAN+rVV10": -56.8, "rev-vdW-DF2": -84.0, "optB86b-vdW": -85.5, "LDA": -124.9, "HSE06-D3(BJ)": -37.2}, "half_the_change_in_polarisation_pC_per_m": {"r²SCAN+rVV10": 0.251, "rev-vdW-DF2": 0.372, "optB86b-vdW": 0.378, "LDA": 0.553, "HSE06-D3(BJ)": 0.165}, "methods_agree_on_that_change's_sign": "yes", "barrier_from_the_lower_hollow_meV_per_cell": {"r²SCAN+rVV10": 33.4, "LDA": 31.29}, "barrier_from_the_lower_hollow_meV_per_A2": {"r²SCAN+rVV10": 2.932, "LDA": 2.844}, "largest_shear_stress_out_of_the_lower_hollow_MPa": {"r²SCAN+rVV10": 700.0, "rev-vdW-DF2": 703.0, "optB86b-vdW": 701.0, "LDA": 694.0}}, "lone_wall_between_opposite_domains": {"model": "These are worked out from each method's sliding curve and the layer's stiffness, by the continuum Frenkel–Kontorova model of two flat sheets that share the strain, and not from a cell with a wall in it. A shear wall runs along the slip, and a tensile one across it. The width is the slip over its steepest gradient.", "layer's_C11_and_C12_N_per_m": {"r²SCAN+rVV10": [90.8, 16.0], "rev-vdW-DF2": [83.9, 14.4], "optB86b-vdW": [84.6, 14.8], "LDA": [86.6, 15.0]}, "shear_wall's_energy_eV_per_nm": {"r²SCAN+rVV10": 1.147, "rev-vdW-DF2": 1.102, "optB86b-vdW": 1.101, "LDA": 1.089}, "shear_wall's_width_nm": {"r²SCAN+rVV10": 2.95, "rev-vdW-DF2": 2.84, "optB86b-vdW": 2.85, "LDA": 2.89}, "tensile_wall's_energy_eV_per_nm": {"r²SCAN+rVV10": 1.788, "rev-vdW-DF2": 1.713, "optB86b-vdW": 1.715, "LDA": 1.694}, "tensile_wall's_width_nm": {"r²SCAN+rVV10": 4.6, "rev-vdW-DF2": 4.41, "optB86b-vdW": 4.43, "LDA": 4.49}}, "r²SCAN+rVV10_along_the_long_diagonal": {"shift_from_the_eclipsed_stacking_A": [0.0, 1.047, 2.094, 2.618, 3.141], "energy_meV_per_cell": [189.79, 107.79, 0.0, 18.57, 33.4], "spacing_A": [3.163, 2.965, 2.724, 2.765, 2.798], "potential's_step_mV": [0.0, 14.2, 28.4, 23.4, 0.0]}, "r²SCAN+rVV10_structure_in_the_first_hollow": {"cell_A": [[3.1411, -1.8135, 0.0], [3.1411, 1.8135, 0.0], [0.0, 0.0, 23.0]], "fractional_positions": {"S": "0.0000 0.0000 0.3175; 0.6667 0.6667 0.4408; 0.0000 0.0000 0.5592; 0.3333 0.3333 0.6825", "Hf": "0.3333 0.3333 0.3790; 0.6667 0.6667 0.6210"}}, "run_times": ["r²SCAN+rVV10 relaxation in VASP, 5 runs (3 to 6 atoms): 53 to 452 s each on 8 vCPUs (AMD EPYC).", "r²SCAN+rVV10 relaxation in VASP, 6 runs (3 to 6 atoms): 103 to 773 s each on 16 vCPUs (AMD EPYC, Intel Xeon).", "r²SCAN+rVV10 single point and bands in VASP (6 atoms): 132 s on 16 vCPUs (AMD EPYC).", "r²SCAN+rVV10 single points in VASP (6 atoms): 596 s on 8 vCPUs (Intel Xeon).", "rev-vdW-DF2 relaxation in VASP, 9 runs (3 to 6 atoms): 33 to 539 s each on 8 vCPUs (AMD EPYC, Intel Xeon).", "rev-vdW-DF2 single point and bands in VASP (6 atoms): 90 s on 8 vCPUs (AMD EPYC).", "rev-vdW-DF2 single point and bands with spin–orbit coupling in VASP (6 atoms): 498 s on 16 vCPUs (AMD EPYC).", "rev-vdW-DF2 single points in VASP (6 atoms): 217 s on 8 vCPUs (AMD EPYC).", "optB86b-vdW relaxation in VASP, 9 runs (3 to 6 atoms): 38 to 663 s each on 8 vCPUs (AMD EPYC, Intel Xeon).", "optB86b-vdW single point and bands in VASP (6 atoms): 121 s on 8 vCPUs (AMD EPYC).", "optB86b-vdW single points in VASP (6 atoms): 358 s on 8 vCPUs (AMD EPYC).", "LDA relaxation in VASP, 9 runs (3 to 6 atoms): 21 to 512 s each on 8 vCPUs (AMD EPYC, Intel Xeon).", "LDA single point and bands in VASP (6 atoms): 82 s on 8 vCPUs (Intel Xeon).", "LDA single points in VASP (6 atoms): 213 s on 8 vCPUs (AMD EPYC).", "HSE06-D3(BJ) single point in VASP, 3 runs (6 atoms): 624 to 1,373 s each on 32 vCPUs (AMD EPYC).", "r²SCAN+rVV10 single points with spin in VASP (6 atoms): 547 s on 8 vCPUs (AMD EPYC).", "r²SCAN+rVV10 single points of the layers, together and alone, in VASP (6 atoms): 285 s on 8 vCPUs (AMD EPYC)."]}